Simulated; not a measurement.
{"formula": "InAlN2", "space_group": "Pmc2_1", "property": "vacancy", "of": {"defect": "Al vacancy", "charge": 0}, "method": {"name": "r²SCAN supercell, relaxed in a fixed cell", "program": "dft", "known_error": "In 25 pure metals the vacancy's energy was 0.3 eV from the measured one on average and up to 1.1 eV off, and five vacancies other than O's in compounds with a gap were 0.2 to 1.1 eV too low; no alloy or metallic compound was checked, and of magnetic compounds only two oxides, whose O vacancies were 0.3 and 0.9 eV too high."}, "notes": ["It is in a supercell of 64 atoms that repeats every 10.3 Å.", "In the compound the chemical potential of Al is at most its element's, and wherever it is lower, the vacancy costs less by as much.", "Only the neutral defect was calculated, though in a crystal with a gap a charged one may cost less.", "The remaining notes are on the crystal's structure and ground state.", "The gap in r²SCAN is typically 20 to 30% too narrow, by our tests."], "values": {"formation_energy_with_its_atom_put_in_its_element_eV": 9.47, "the_same_with_no_atom_moved_eV": 10.45, "element_as": "fcc Al (space group Fm-3m)", "change_of_net_moment_muB": null}, "structure": {"cell": {"a": 3.294, "b": 5.771, "c": 5.372}, "sites": [["In", "2a", 0, 0.176, 0], ["Al", "2b", 0.5, 0.3394, 0.4984], ["N", "2a", 0, 0.1893, 0.5937], ["N", "2b", 0.5, 0.3659, 0.1484]], "relaxed_in": "r²SCAN", "starting_structure": "an ordered model of a disordered alloy, made by putting other elements into a structure from the Materials Project or the Crystallography Open Database and relaxing it with the learned potential PET-OMat"}, "ground_state": {"method": "r²SCAN", "program": "dft", "energy_above_hull_meV_per_atom": 39, "magnetic_order": "none"}, "notes_on_the_results": {"notes": ["Relaxing moves the nearest atoms: 4 N by between 1.20 Å inwards and 0.37 Å outwards. That counts only the distance from the site, and the whole move is up to 2.04 Å. The distances that shorten by 0.4 Å or more, to under 3.6 Å, are 2 N–N from 3.09 to 1.44 Å, 1 In–In from 3.29 to 2.87 Å, 1 In–N from 3.64 to 2.77 Å, 1 Al–N from 3.80 to 2.72 Å, 1 In–N from 4.98 to 3.17 Å, 1 In–N from 3.64 to 3.18 Å and 6 more, which may include new bonds.", "It has a moment of 1.00 μB. A state with another net moment lies within 0.01 eV of this one, so its moment is unsure. The crystal's gap in r²SCAN is 1.78 eV, and the vacancy leaves 4.0 electrons in it, about 0.5 eV above the valence band, and 1.0 electrons in it, about 1.2 eV above the valence band.", "A learned potential (PET-OMat) gave DFT its first guess. It also pushed the atoms around this vacancy to look for other minima, and the lowest that it reached in that way led DFT to the form that counts. Such a search can miss a still lower one. Four further starting structures for DFT had a new bond between two of the vacancy's anions. Those gave no clearly lower form. Also relaxed: the same site from its first guess, 0.01 eV higher (its largest move is N's 0.40 Å); the same site from a starting structure with bonded anions, 0.14 eV higher (its largest move is N's 2.15 Å, its shortest new contact is N–N at 1.23 Å and its highest filled level lies about 1.2 eV above the valence band); the same site from a starting structure with bonded anions, 0.21 eV higher (its largest move is N's 2.38 Å, its shortest new contact is N–N at 1.18 Å and its highest filled level lies about 0.7 eV above the valence band); the same site from a starting structure with bonded anions, 0.69 eV higher; the same site from a starting structure with bonded anions, 1.96 eV higher.", "The remaining notes are on the crystal's structure and ground state.", "Another structure of this formula, one from the Materials Project in space group Pna2_1, lies 26 meV per atom below the crystal."]}, "run_times": {"this_property": ["The learned potential PET-OMat, relaxations of a supercell with a vacancy (63 atoms, 1 defect position): 46 s on 16 vCPUs (AMD EPYC).", "r²SCAN relaxation in a fixed cell, 14 runs (63 atoms, 2×2×2 k-mesh): from 17 s (6 steps) to 2.1 min (spin-polarised, 20 steps) on 16 vCPUs (AMD EPYC), summing to 10 min.", "r²SCAN relaxation in a fixed cell (64 atoms, 2×2×2 k-mesh, 5 steps): 78 s on 4 vCPUs (Intel Xeon).", "r²SCAN single point, 20 runs (63 atoms, spin-polarised): from 15 s (2×2×2 k-mesh) to 55 s (3×3×3 k-mesh) on 16 vCPUs, summing to 9.2 min.", "r²SCAN single point, 5 runs: from 5 s (8 atoms, 64 k-points) to 6.4 min (63 atoms, 3×3×3 k-mesh, spin-polarised) on 4 vCPUs, summing to 9.0 min.", "Together these used 6.0 vCPU-hours.", "Its runs, timed or not, include those on the perfect crystal, but not any shared ones behind its element's energy."]}}